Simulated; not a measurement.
{"formula": "Li2Y2US6", "space_group": "C2/m", "property": "effective masses", "method": {"name": "r²SCAN without spin–orbit coupling or phonons, as the bare bands' conductivity masses, averaged over each edge's carriers at 300 K", "program": "The DFT code and BoltzTraP2 26.3.1"}, "notes": ["A carrier's mass is the harmonic mean over directions.", "The distance to the next band is the least at one k-point, among the states within 0.1 eV of the edge.", "The masses are averaged over magnetic domains.", "The moments are held in their order, which a real crystal may have lost at 300 K. Another order, even of nearly the same energy, can halve or double a heavy mass.", "Values are capped at 50 mₑ. A heavier mass is only rough, and the interpolation's noise can make it far too light.", "In reality an actinide's 5f bands are much changed by spin–orbit coupling and by correlation, which are left out, so the figures for any edge that is made of them are only a rough guide.", "The remaining notes are on the crystal's structure and ground state.", "A partly filled 5f shell has several states in r²SCAN, and a calculation can end in one that is up to 0.1 eV per atom above the lowest, with another gap and another ranking of the magnetic orders.", "The ground state's moments on uranium are the spins alone, without the orbital moments that spin–orbit coupling brings. The real moments on uranium, and their order, may be quite different, or they may vanish.", "r²SCAN puts the filled 5f levels of uranium too high and the empty ones too low, so the real gap may be much wider than r²SCAN's.", "With spin–orbit coupling a gap in r²SCAN is usually too narrow, so it needn't be nearer the real one than the gap without.", "r²SCAN can choose the wrong magnetic order, or give one to a crystal that really has none."], "caution": "Some of these results are doubtful; see the notes after them.", "values": {"electron_mass_mₑ": 13, "electron_masses_by_direction_mₑ": {"along a": 7.0, "along b": 14, "normal to the ab plane": "over 50"}, "electron_density_of_states_mass_mₑ": 10, "effective_density_of_conduction_states_at_300_K_per_cm3": 8.1e+20, "distance_to_the_next_conduction_band_of_its_spin_eV": 0.18, "hole_mass_mₑ": 42, "hole_masses_by_direction_mₑ": {"at 12° from [101]": 24, "along b": 47, "at 15° from [10−1]": "over 50"}, "hole_density_of_states_mass_mₑ": 17, "effective_density_of_valence_states_at_300_K_per_cm3": 1.7e+21, "distance_to_the_next_valence_band_of_its_spin_eV": 0.02}, "structure": {"cell": {"a": 6.865, "b": 11.923, "c": 6.521, "beta": 110.03}, "sites": [["Li", "4g", 0, 0.1721, 0], ["Y", "4h", 0, 0.3347, 0.5], ["U", "2c", 0, 0, 0.5], ["S", "4i", 0.2445, 0, 0.2576], ["S", "8j", 0.2406, 0.1692, 0.7435]], "relaxed_in": "r²SCAN", "starting_structure": "a calculated one from the Alexandria database"}, "ground_state": {"method": "r²SCAN", "program": "dft", "energy_above_hull_meV_per_atom": 31, "magnetic_order": "antiferromagnetic", "kind_of_order_is_decided_in_this_method": false}, "notes_on_the_results": {"notes": ["Electrons: 6.97 mₑ along a, 14.0 along b and 73 normal to the ab plane, with a harmonic mean of 13.1. Their density-of-states mass, with all bands and valleys, is 10.1 mₑ. At the edge's own wavevector, the next band of its spin lies 0.31 eV higher. Among the states within 0.1 eV of the edge, that vertical distance falls to about 0.18 eV.", "Holes: 24.2 mₑ at 12° from [101], 47.0 along b and 110 at 15° from [10−1], with a harmonic mean of 41.7. Their density-of-states mass, with all bands and valleys, is 16.8 mₑ. At the edge's own wavevector, the next band of its spin lies 0.05 eV lower. Among the states within 0.1 eV of the edge, that vertical distance falls to about 0.02 eV.", "The gap of these bands, 0.92 eV, is well under HSE06's, 2.73, so their edges may be other states than the real ones, or have other shapes.", "The magnetic cell is twice as large as the crystal's primitive cell. That folds the bands, so the next band can be the same one, brought from another wavevector.", "The remaining notes are on the crystal's structure and ground state.", "The magnetic order is undecided, since the lowest states are too close to rank with confidence.", "The gap depends on the order: in r²SCAN and on the same k-points, another state, with a net moment of 2.0 μB per formula unit, has a gap that is 0.13 eV narrower.", "In its magnetic order, a distortion strains the crystal by up to 0.2% and shifts atoms by up to 0.01 Å, which is averaged out in the structure that is given."], "on_the_method": {"known_error": "We have no test on magnets or on bands as narrow as its electrons' and holes', whose masses depend strongly on the functional, and whose real carriers often hop as small polarons."}}, "run_times": {"this_property": ["r²SCAN single point with band energies, 4 runs (22 atoms, 90 k-points, spin-polarised): from 41 s (bands at 239 k-points) to 2.6 min (bands at 320 k-points) on 16 vCPUs, summing to 5.8 min.", "BoltzTraP2, band interpolation and Boltzmann transport (22 atoms, 10 bands, 261 irreducible k-points): 5 s on 4 vCPUs (Intel Xeon).", "Together these used 93 vCPU-minutes."]}}